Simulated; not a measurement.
{"fragment": "SiF4", "formula": "SiF4", "covered_by": "Si*, 20 in the cell, or 14.8 a nm²", "face": "Mo₃Si(110)", "about": "Part of a network of reactions for the thermal atomic layer deposition of Mo3Si on itself. The slab was cut from the crystal at rev-vdW-DF2's lattice (a = 4.891 Å), and is 6.7 Å thick, with its lowest 44% of atoms held and Si outermost. In rev-vdW-DF2 it had the lowest surface energy of 15 endings of 5 low-index faces that aren't polar, each in its smallest cell, at chemical potentials midway between those of the film's equilibria with its two neighbouring solids. In rev-vdW-DF2's tests of this slab with Cl, CO and an adatom, a finer k-mesh than the energies' moved an energy of adsorption by up to 0.008 eV (0.5%), a wider cell (where the site was the same) by 0.005 eV (0.3%), and more held layers by 0.05 eV (3.1%), where the percentages are of those energies' mean size.", "method": "Plane-wave PAW DFT in our DFT code. rev-vdW-DF2 made the structures and vibrations, from starts that learned potentials proposed, and r²SCAN+rVV10, optB88-vdW and RPBE are single points on those structures. optB88-vdW is close kin to rev-vdW-DF2, so their agreement shows little. RPBE has no dispersion, so it binds large fragments too weakly, to the slab and to each other. A star marks what is adsorbed. Energies are electronic, with no zero-point energy unless they say so. PET-MAD ran with D3 dispersion. The slab is Mo48Si24, with its lowest 32 atoms held, in a cell of 1.35 nm² by 27.5 Å, with a dipole correction. Its k-mesh is 2×2 shifted for structures and 3×3 shifted for energies, which are extrapolated from a Gaussian smearing of 0.2 eV. Each energy had a search for lower electronic states. rev-vdW-DF2's also tested for a magnet, and the other methods have spin only where it found one. In a bond or a structure the slab's atoms are marked (s) and the layer's (l), and z is from the slab's highest atom under the layer alone. Atoms count as bonded within 1.22 times the sum of their covalent radii plus 0.1 Å, and hollows of different stacking aren't told apart. Wavenumbers are with the slab held still, so by the reduced mass the stretch of a bond to one of its atoms is too low, by up to about half where that atom is much the lighter. The layer is held still too, so the stretch of a heavy atom's bond to one of its light atoms can be several times too low. The layer serves as the surface. Its atoms stay near their places in the lowest arrangement found in which all touch the slab, and none of the slab's moves by over about 1.8 Å. Each energy is taken against that layer alone. Whatever the equation names is added to the whole layer. Whether such a layer would form, or last at a process's temperature, isn't tested here.", "the_layer_alone_in_rev-vdW-DF2": {"copies_by_their_bonds": {"Si to 3 Mo and 2 Si": 8, "Si to 2 Mo and 1 Si": 4, "Si to 1 Mo and 1 Si": 4, "Si to 2 Mo and 2 Si": 2, "Si to 1 Mo": 2}, "contacts_of_bonding_length_between_copies": {"Si–Si": 27}}, "known_errors": ["Against 9 binding energies of H, O and small molecules on Ru, Rh and Ir, derived from measurements, the mean absolute error was 0.33 eV (29% of the mean size) in rev-vdW-DF2, 0.49 (43%) in r²SCAN+rVV10, 0.33 (29%) in optB88-vdW and 0.29 (25%) in RPBE. In rev-vdW-DF2, all of them were too strong. RPBE's error is mostly that of NH₃ and two alkanes, which it binds too weakly or not at all. In rev-vdW-DF2, 7 differences between them of over 0.2 eV (0.61 on average) were 25% off, and 100% had the right sign. So rev-vdW-DF2 missed our pass mark (0.2 eV and 25%, with differences under 50% off and 85% right in sign). Trends between faces are barely tested. No measured case had a halogen, a precursor or a large ligand, or was on Mo or a compound.", "That check is of clean faces. Among spectators only two values were checked, water's binding among O on Ru and CO's barrier to burning among O on Rh (with 0.44 of a layer, against the measured 0.5), and the mean absolute error was 0.18 eV (20% of the mean size) in rev-vdW-DF2, 0.33 (37%) in r²SCAN+rVV10, 0.18 (21%) in optB88-vdW and 0.27 (30%) in RPBE. These are too few for a pass.", "A lower arrangement may exist. A fragment that is no step's reactant has seldom had such a start.", "Of 161 random states and tops on covered faces, a search twice as long from another seed found one lower by over 0.1 eV for 29 (18%), by 1.12 eV at most, and only a higher one for 25. It found one for 1 of the 2 that had none.", "In 14 random cases with no spin in the narrower cells, VASP's r²SCAN+rVV10 gave the saddles' heights over their two ends within 0.008 eV of this program's on average (1.0% of their mean size), and 0.04 eV at worst."], "search": "The learned potential PET-MAD relaxed 112 starts, and then 96 changes to the lowest. The starts brought the free molecule down onto the layer, so a lower form may lie behind a barrier. Another learned potential relaxed the lowest again, with more starts. DFT relaxed 5 of the proposed structures.", "reaction": "SiF4(g) → SiF4*", "its_energy_eV": {"covered": {"rev-vdW-DF2": -0.25, "r²SCAN+rVV10": -0.3, "optB88-vdW": -0.35, "RPBE": 0.12, "range": "0.47 eV, 184% of their mean size (0.10 eV without RPBE)", "signs": "differ, but only by RPBE's"}, "clean": {"rev-vdW-DF2": -0.21, "r²SCAN+rVV10": -0.28, "optB88-vdW": -0.29, "RPBE": 0.1}}, "rise_from_the_clean_face_eV": {"rev-vdW-DF2": -0.04, "r²SCAN+rVV10": -0.02, "optB88-vdW": -0.06, "RPBE": 0.02, "range": "0.08 eV, of values near zero (0.04 eV without RPBE)", "signs": "too near zero to tell"}, "in_rev-vdW-DF2": {"bonded": "no bond to the slab", "bonded_on_the_clean_face": "no bond to the slab", "bonds_to_the_slab_Å": "none, and the nearest contact is 3.61 Å", "own_bonds_Å": {"F1–Si2": 1.58, "Si2–F3": 1.57, "Si2–F4": 1.57, "Si2–F5": 1.57}, "bader_charge_e": -0.06, "bader_charges_e": {"F1": -0.85, "Si2": 3.31, "F3": -0.83, "F4": -0.85, "F5": -0.84}, "work_function_eV": {"the_layer_alone": 4.7, "with_it": 4.67}, "wavenumbers_cm-1": "14 19 25 30 36 38 249 250 358 364 365 752 971 975 983", "structure_Å": "F1 0.00 0.00 4.25; Si2 0.09 -1.43 4.91; F3 -0.03 -1.28 6.47; F4 -1.08 -2.33 4.38; F5 1.48 -2.09 4.56"}, "run_times": ["a search for a fragment's layers with the learned potential PET-MAD (104 atoms): 2,033 s on 16 vCPUs (AMD EPYC).", "anneals by molecular dynamics, and relaxations with a learned potential, and not DFT (92 atoms): 119 s on one shared H100.", "relaxations with a learned potential, and not DFT, 2 runs (92 to 97 atoms): 2 to 26 s each on one shared H100.", "rev-vdW-DF2 relaxation of a slab in our DFT code, 9 runs (92 to 97 atoms): 88 to 946 s each on 16 vCPUs (AMD EPYC, Intel Xeon).", "rev-vdW-DF2 single point on a slab in our DFT code, with a search for lower electronic states, 4 runs (92 to 97 atoms): 26 to 1,878 s each on 16 vCPUs (AMD EPYC, Intel Xeon).", "a search for a fragment's poses with the learned potential PET-MAD (97 atoms): 731 s on 16 vCPUs (Intel Xeon).", "r²SCAN+rVV10 single point on a slab in our DFT code, with a search for lower electronic states, 2 runs (92 to 97 atoms): 195 to 247 s each on 16 vCPUs (AMD EPYC).", "optB88-vdW single point on a slab in our DFT code, with a search for lower electronic states, 2 runs (92 to 97 atoms): 77 to 189 s each on 16 vCPUs (AMD EPYC, Intel Xeon).", "RPBE single point on a slab in our DFT code, with a search for lower electronic states, 2 runs (92 to 97 atoms): 40 to 103 s each on 16 vCPUs (AMD EPYC, Intel Xeon).", "rev-vdW-DF2 force constants of an adsorbate by finite differences in our DFT code (97 atoms): 1,067 s on 16 vCPUs (Intel Xeon)."]}